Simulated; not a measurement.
{"formula": "Pd2TiSn", "space_group": "Fm-3m", "property": "relaxed structure and ground state", "method": {"name": "HSEsol", "program": "dft", "in_general": "The crystal is relaxed with density functional theory in a plane-wave PAW code, using HSEsol, a hybrid of PBEsol with a quarter of exact exchange at short range, with spin. DFT starts from a learned potential's guess (PET-MAD or PET-OMat) where that lies near the starting structure, and from the starting structure too where the guess goes far. A few collinear magnetic orders are tried wherever a moment survives, and the relaxation keeps the starting symmetry unless such an order lowers it. All this is at 0 K, for perfectly ordered crystals, without zero-point energy, spin–orbit coupling, a Hubbard U or long-range dispersion forces. Here r²SCAN relaxes each crystal first and searches its magnetic orders. HSEsol then relaxes it again on a coarser k-mesh, and its energy is corrected to the usual mesh by the change that r²SCAN shows between the two. In HSE06, where we tested it, that leaves an error of about 2 meV per atom in an insulator, and up to 20 in a metal. Where both functionals give a crystal no moments and a gap of over 0.15 eV, and r²SCAN shows that the coarser mesh displaces its structure, that is corrected in the same way.", "caveats": ["HSEsol keeps HSE06's screening length, which HSE06's authors chose partly by its agreement with 13 solids' measured band gaps."]}, "notes": ["HSEsol began from r²SCAN's result, and ran on a coarser k-mesh. Its energy is corrected to the usual mesh by the change that r²SCAN shows between the two, which in a metal leaves it uncertain by 5 to 20 meV per atom."], "structure": {"cell": {"a": 6.349}, "sites": [["Pd", "8c", 0.25, 0.25, 0.25], ["Ti", "4a", 0, 0, 0], ["Sn", "4b", 0.5, 0.5, 0.5]], "relaxed_in": "HSEsol", "starting_structure": "a calculated one from the Materials Cloud three-dimensional crystals database, as copied in the data set Massive Atomic Diversity", "before_relaxation": {"space_group": "Fm-3m", "cell": {"a": 6.374}, "sites": [["Pd", "8c", 0.25, 0.25, 0.25], ["Ti", "4a", 0, 0, 0], ["Sn", "4b", 0.5, 0.5, 0.5]]}}, "values": {"volume_Å3_per_atom": 15.99, "density_g_per_cm3": 9.85, "formation_energy_eV_per_atom": -0.768, "band_gap_eV": 0.0, "magnetic_order": "none"}, "notes_on_the_results": {"notes": ["Relaxed Pd₂TiSn: space group Fm-3m, 4 atoms in the primitive cell, 15.99 Å³ per atom, 9.85 g/cm³", "Neighbours: Pd has 4 Ti at 2.75 Å, 4 Sn at 2.75 Å and 6 Pd at 3.17 Å. Ti has 8 Pd at 2.75 Å and 6 Sn at 3.17 Å. Sn has 8 Pd at 2.75 Å and 6 Ti at 3.17 Å.", "Formation energy: −0.768 eV per atom, from fcc Pd (space group Fm-3m, ferromagnetic in the lowest state that our search found in HSEsol, unlike the real metal), ω-Ti (space group P6/mmm, ferrimagnetic in the lowest state that our search found in HSEsol, unlike the real metal; HSEsol puts this form 27 meV per atom lower than hcp Ti) and grey Sn (space group Fd-3m).", "Magnetism: no moments. No lower state with moments came from a search in r²SCAN, or from a start with high spins in HSEsol.", "r²SCAN had relaxed the crystal to 16.52 Å³ per atom.", "Band gap (HSEsol): none, so it is a metal."]}, "run_times": {"this_calculation": ["r²SCAN single point, 9 runs: from 4 s (4 atoms, 7×7×7 k-mesh) to 16 s (8 atoms, 256 k-points, spin-polarised, light settings) on 4 vCPUs, summing to 73 s.", "r²SCAN relaxation, 2 runs (4 atoms): 10 s (8×8×8 k-mesh, 5 steps) and 14 s (15×15×15 k-mesh, 2 steps) on 4 vCPUs (AMD EPYC).", "HSEsol single point, 3 runs (4 atoms, 7×7×7 k-mesh): from 37 s to 41 s (both of those: spin-polarised) on 16 vCPUs, summing to 2.0 min.", "HSEsol relaxation (4 atoms, 7×7×7 k-mesh, 5 steps): 69 s on 16 vCPUs (AMD EPYC).", "Together these used 56 vCPU-minutes."]}}